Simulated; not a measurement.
{"material": "amorphous SiO₂/largely crystalline HfO₂ with an oxide layer of 75% Ga and 25% Nd", "family": "dipole layers between amorphous silica and largely crystalline hafnia", "design": {"dopant": "Ga", "codopant": "Nd", "share": 25}, "added_cations_1e14_per_cm2": {"Ga": 5.44, "Nd": 1.81}, "method": "Learned potentials made this structure. NEP89 quenched the two films, and PET-MAD relaxed them, and then, with every mass set to 25 u, melted the middle of the stack at 5000 K, held it at 3200 K for 4.5 ps, cooled it to 1400 K in 9 ps and then to 100 K, and relaxed it. r²SCAN in our DFT code at 500 eV (PAW, Γ point, dipole correction) then relaxed it for up to 12 steps, towards 0.12 eV/Å. Atoms tagged 0 stayed where the potentials put them, and those tagged 2 moved as one body. The undoped stacks' and crystalline oxides' values were calculated beforehand in our DFT code, with the same PAW files. A threshold shift is the vacuum step of a blank, which is the same stack with a layer of HfO₂, less this stack's. The learned potential is poor for open 4f shells, so it melted La in place of Nd, and only the DFT relaxation tells the two apart. There Nd is trivalent, with its 4f electrons held in the core, so their levels are left out of the gap.", "check_against_measurements": "This method missed its check: for six elements, differences between mean shifts were 0.32 V off, where 0.25 was allowed and predicting no change gives 0.44. That supports a large change's direction, and not its size. The other quantities are unchecked. No measured shift was compared for Ga. No measured shift was compared for Nd.", "limits": "There is no silicon channel, gate metal or fixed charge, and the layer was put at the interface by hand. The potentials have no explicit long-range electrostatics. PET-MAD's energies favour large dipoles more than r²SCAN's do, so it probably exaggerates differences between layers. The slab's free faces can set its gap. The melt's height is fixed by an assumed volume for each oxide, which the added thickness mostly repeats.", "note": "This is one small glass. Its step scatters from glass to glass by 0.6 to 1.2 V, depending on the layer, so only the mean of many is a prediction. A state's shares are as our DFT code divides it among the atoms, and another division would give other shares.", "caution": "Some of these results are doubtful; see the notes after them.", "zero_of_the_shifts": "The blank only adds HfO₂ to HfO₂, which should shift nothing, yet its vacuum step lies 0.26 ± 0.05 V from that of the stack with no layer, for an unknown cause. So the zero of these shifts is unsure by about that much, and those from the blank were mostly more negative than the measured ones. This layer's mean shift is negative from the blank and positive from the stack with no layer, so the calculation doesn't show which way it moves a threshold.", "threshold_shift_of_all_cells_V": {"mean": -0.177, "standard_error": 0.075, "cells": 128, "mean_from_the_stack_with_no_layer": 0.088}, "r2SCAN": {"vacuum_step_hafnia_less_silica_eV": -1.924, "slab_gap_eV": 4.419, "highest_filled_state_shares": {"Si": 0.0, "O": 0.95, "Hf": 0.04, "Ga": 0.0, "Nd": 0.0}, "lowest_empty_state_shares": {"Si": 0.02, "O": 0.46, "Hf": 0.41, "Ga": 0.09, "Nd": 0.01}, "threshold_shift_V": -0.381, "largest_force_left_eV_per_angstrom": 0.054, "dopants": {"Ga": {"effective_coordination_number": 4.07, "oxygen_bond_angstrom": 1.845, "share_of_its_oxygens_on_Si": 0.45, "share_of_its_oxygens_on_Hf": 0.55}, "Nd": {"effective_coordination_number": 5.33, "oxygen_bond_angstrom": 2.42, "share_of_its_oxygens_on_Si": 0.42, "share_of_its_oxygens_on_Hf": 0.67}}, "Si_O_Si_bridges": 42, "oxygens_on_one_Si": 12, "O_O_bonds": 0}, "structure_from_the_learned_potentials": {"cell_angstrom": [10.5, 10.5, 29.0], "elements": "Si O Si Si Si O O Si O O Si O O O O O Si O Si O O O O Si O Si Si O O O O Si O O O Si Si Si O O O Si Si Si Si O Si O O O O O O Si O O Si O O O O O O O O O Si O O Si O O Hf Hf O O O O Hf O Hf O O O O O O O Hf O O O O Hf Hf O O O Hf Hf O O Hf Hf O O O Hf O O O O O O O Hf Hf O Hf O O O O O O O O Hf O Hf O Hf Hf O O Hf O Hf O Hf O Hf Hf O Ga O Nd O Nd O Ga Ga O O O O O Ga Ga O Ga O O O", "tags": "00010100000110000111010101100011010000111011011010101100001101001110101121222121112211121121222212212221221122112221221111221112121121122122111111111111111111111111", "positions_angstrom": [[4.517, 4.554, 6.318], [3.075, 4.313, 7.011], [4.161, 9.939, 6.335], [5.217, 3.457, 12.853], [8.043, 7.101, 6.4], [6.291, 9.94, 13.842], [4.951, 3.144, 5.661], [3.866, 0.668, 8.816], [1.1, 3.578, 8.678], [8.564, 9.489, 8.766], [5.426, 1.963, 6.678], [9.915, 0.308, 10.793], [1.258, 4.216, 12.014], [9.339, 2.092, 8.406], [1.422, 2.11, 6.57], [8.844, 5.83, 5.804], [1.598, 0.598, 7.151], [5.78, 1.97, 12.833], [3.411, 10.293, 11.767], [7.696, 6.177, 11.189], [9.036, 8.365, 6.462], [2.098, 4.337, 14.557], [6.899, 2.22, 7.244], [10.204, 4.55, 11.861], [2.257, 0.732, 8.63], [6.148, 5.827, 11.228], [8.694, 9.805, 10.372], [7.51, 6.721, 7.898], [4.508, 1.939, 8.032], [8.569, 0.456, 6.509], [4.143, 7.454, 14.459], [8.775, 7.113, 11.93], [5.689, 4.797, 7.424], [3.616, 0.379, 13.272], [2.621, 10.382, 6.115], [6.006, 6.187, 8.197], [9.541, 4.578, 6.519], [8.461, 1.982, 7.025], [5.378, 6.813, 12.243], [5.598, 6.025, 9.734], [9.068, 8.37, 10.997], [9.264, 9.726, 7.299], [2.477, 4.566, 12.991], [5.214, 3.343, 15.779], [1.624, 3.633, 7.125], [4.209, 0.378, 10.42], [0.478, 0.263, 12.012], [5.227, 0.574, 5.863], [6.002, 4.312, 11.735], [0.638, 4.596, 6.26], [9.326, 3.874, 13.051], [5.017, 7.252, 7.476], [7.386, 10.44, 11.086], [3.972, 7.33, 12.827], [9.304, 4.631, 8.153], [4.519, 5.859, 5.327], [5.155, 7.275, 5.85], [0.322, 10.137, 7.344], [4.104, 4.089, 16.769], [2.841, 6.156, 12.765], [6.736, 7.377, 5.466], [4.491, 1.891, 15.493], [4.384, 8.617, 5.428], [4.37, 9.854, 7.974], [8.293, 7.494, 13.407], [9.688, 3.738, 10.565], [9.652, 2.456, 13.715], [8.979, 3.137, 6.003], [5.455, 2.299, 18.369], [10.008, 3.449, 9.038], [5.312, 4.132, 14.346], [8.875, 9.639, 15.186], [3.707, 2.886, 22.153], [1.834, 6.548, 19.541], [8.95, 1.475, 21.668], [3.709, 1.514, 23.627], [1.959, 4.004, 21.851], [7.53, 10.423, 19.661], [0.208, 2.89, 22.148], [7.384, 2.509, 20.023], [5.68, 0.849, 19.669], [6.746, 3.322, 16.316], [5.455, 1.476, 21.667], [3.704, 6.774, 23.598], [0.402, 0.25, 15.926], [0.221, 7.877, 20.024], [9.216, 10.47, 17.792], [1.962, 9.261, 21.839], [5.243, 6.74, 19.407], [2.184, 0.121, 17.717], [7.207, 4.334, 23.672], [0.202, 5.334, 19.975], [3.704, 4.332, 23.673], [0.21, 8.144, 22.119], [5.455, 5.482, 23.237], [8.956, 4.001, 21.856], [9.202, 8.009, 17.937], [3.713, 9.57, 23.657], [8.96, 0.22, 23.245], [0.456, 9.338, 17.637], [5.455, 4.002, 21.861], [0.209, 4.334, 23.666], [7.21, 8.141, 22.123], [8.833, 1.057, 16.074], [0.206, 6.774, 23.591], [5.453, 6.729, 21.645], [3.48, 2.8, 20.01], [9.099, 6.725, 19.5], [5.464, 9.259, 21.842], [1.959, 6.734, 21.641], [0.847, 8.12, 15.84], [4.22, 9.672, 16.104], [7.204, 1.516, 23.629], [0.211, 9.572, 23.657], [0.209, 1.515, 23.618], [9.167, 1.136, 19.581], [3.711, 8.142, 22.121], [7.204, 6.774, 23.6], [7.234, 3.531, 18.245], [3.674, 7.96, 19.986], [9.058, 2.449, 17.889], [7.067, 0.37, 16.646], [8.951, 6.73, 21.642], [7.214, 9.571, 23.663], [5.93, 4.92, 18.878], [8.36, 1.456, 13.854], [0.408, 0.078, 19.552], [1.959, 5.482, 23.23], [8.705, 5.012, 18.39], [7.204, 2.888, 22.154], [0.186, 2.63, 20.034], [7.507, 9.278, 17.823], [8.957, 5.482, 23.232], [1.98, 8.0, 18.078], [1.251, 5.435, 17.726], [5.462, 0.22, 23.246], [1.963, 1.478, 21.666], [0.056, 3.992, 18.487], [8.959, 9.259, 21.84], [1.962, 0.22, 23.243], [7.174, 7.508, 19.72], [2.016, 1.384, 19.46], [3.624, 9.275, 18.206], [3.546, 5.46, 19.402], [7.059, 0.733, 12.661], [3.585, 8.66, 11.987], [2.37, 6.272, 15.989], [1.917, 0.21, 11.345], [1.99, 2.048, 15.73], [3.635, 3.548, 12.503], [5.068, 8.041, 15.915], [0.12, 9.289, 14.693], [6.854, 8.046, 16.101], [3.722, 0.197, 19.705], [0.334, 1.627, 12.945], [10.084, 6.15, 11.946], [10.055, 2.646, 15.273], [4.24, 3.856, 18.673], [4.805, 0.266, 14.669], [4.474, 7.263, 17.481], [7.52, 8.679, 14.483], [0.331, 9.468, 12.958], [5.598, 9.479, 18.555], [1.577, 2.692, 17.872]]}, "structure_after_r2SCAN": {"cell_angstrom": [10.5, 10.5, 29.0], "elements": "Si O Si Si Si O O Si O O Si O O O O O Si O Si O O O O Si O Si Si O O O O Si O O O Si Si Si O O O Si Si Si Si O Si O O O O O O Si O O Si O O O O O O O O O Si O O Si O O Hf Hf O O O O Hf O Hf O O O O O O O Hf O O O O Hf Hf O O O Hf Hf O O Hf Hf O O O Hf O O O O O O O Hf Hf O Hf O O O O O O O O Hf O Hf O Hf Hf O O Hf O Hf O Hf O Hf Hf O Ga O Nd O Nd O Ga Ga O O O O O Ga Ga O Ga O O O", "tags": "00010100000110000111010101100011010000111011011010101100001101001110101121222121112211121121222212212221221122112221221111221112121121122122111111111111111111111111", "positions_angstrom": [[4.517, 4.554, 6.318], [3.075, 4.313, 7.011], [4.161, 9.939, 6.335], [5.352, 3.396, 12.729], [8.043, 7.101, 6.4], [6.466, 9.886, 13.757], [4.951, 3.144, 5.661], [3.866, 0.668, 8.816], [1.1, 3.578, 8.678], [8.564, 9.489, 8.766], [5.426, 1.963, 6.678], [10.021, 0.302, 10.713], [1.405, 4.156, 11.847], [9.339, 2.092, 8.406], [1.422, 2.11, 6.57], [8.844, 5.83, 5.804], [1.598, 0.598, 7.151], [5.926, 1.915, 12.797], [3.534, 10.231, 11.719], [7.85, 6.13, 11.06], [9.036, 8.365, 6.462], [2.274, 4.247, 14.387], [6.899, 2.22, 7.244], [10.352, 4.52, 11.796], [2.257, 0.732, 8.63], [6.303, 5.788, 11.175], [8.796, 9.785, 10.342], [7.51, 6.721, 7.898], [4.508, 1.939, 8.032], [8.569, 0.456, 6.509], [4.219, 7.366, 14.352], [8.929, 7.057, 11.813], [5.689, 4.797, 7.424], [3.733, 0.303, 13.23], [2.621, 10.382, 6.115], [6.006, 6.187, 8.197], [9.541, 4.578, 6.519], [8.461, 1.982, 7.025], [5.588, 6.776, 12.235], [5.631, 6.024, 9.739], [9.203, 8.343, 10.923], [9.264, 9.726, 7.299], [2.643, 4.475, 12.815], [5.332, 3.298, 15.63], [1.624, 3.633, 7.125], [4.297, 0.379, 10.391], [0.592, 0.22, 11.918], [5.227, 0.574, 5.863], [6.176, 4.26, 11.651], [0.638, 4.596, 6.26], [9.554, 3.885, 13.061], [5.017, 7.252, 7.476], [7.497, 10.403, 11.064], [4.129, 7.254, 12.717], [9.304, 4.631, 8.153], [4.519, 5.859, 5.327], [5.155, 7.275, 5.85], [0.322, 10.137, 7.344], [4.258, 4.058, 16.627], [3.039, 6.052, 12.571], [6.736, 7.377, 5.466], [4.602, 1.841, 15.369], [4.384, 8.617, 5.428], [4.37, 9.854, 7.974], [8.461, 7.388, 13.306], [9.705, 3.694, 10.572], [9.853, 2.43, 13.648], [8.979, 3.137, 6.003], [5.639, 2.188, 18.176], [10.008, 3.449, 9.038], [5.383, 4.102, 14.206], [9.046, 9.514, 15.081], [3.915, 2.747, 21.944], [2.046, 6.41, 19.338], [9.158, 1.336, 21.459], [3.917, 1.374, 23.419], [2.168, 3.864, 21.642], [7.737, 10.292, 19.473], [0.416, 2.75, 21.94], [7.573, 2.375, 19.816], [5.888, 0.723, 19.459], [6.875, 3.268, 16.125], [5.664, 1.336, 21.458], [3.913, 6.634, 23.39], [0.61, 0.127, 15.739], [0.429, 7.738, 19.812], [9.437, 10.328, 17.626], [2.17, 9.121, 21.63], [5.454, 6.629, 19.212], [2.382, -0.007, 17.521], [7.416, 4.195, 23.463], [0.412, 5.195, 19.778], [3.912, 4.192, 23.465], [0.419, 8.004, 21.911], [5.664, 5.342, 23.028], [9.164, 3.862, 21.648], [9.407, 7.869, 17.741], [3.922, 9.43, 23.449], [9.169, 0.08, 23.036], [0.669, 9.196, 17.464], [5.664, 3.862, 21.653], [0.418, 4.195, 23.457], [7.418, 8.001, 21.915], [9.048, 0.948, 15.942], [0.415, 6.634, 23.382], [5.661, 6.589, 21.436], [3.675, 2.674, 19.813], [9.301, 6.584, 19.292], [5.673, 9.119, 21.633], [2.168, 6.594, 21.432], [1.053, 7.969, 15.651], [4.433, 9.576, 15.971], [7.413, 1.376, 23.42], [0.42, 9.432, 23.449], [0.418, 1.376, 23.41], [9.371, 1.001, 19.39], [3.92, 8.002, 21.912], [7.413, 6.635, 23.391], [7.424, 3.414, 18.038], [3.878, 7.833, 19.79], [9.235, 2.314, 17.699], [7.269, 0.299, 16.525], [9.16, 6.591, 21.433], [7.422, 9.431, 23.454], [6.15, 4.811, 18.698], [8.555, 1.43, 13.772], [0.621, -0.047, 19.372], [2.167, 5.342, 23.021], [8.909, 4.878, 18.192], [7.413, 2.748, 21.946], [0.388, 2.505, 19.827], [7.714, 9.148, 17.64], [9.165, 5.342, 23.023], [2.189, 7.872, 17.889], [1.481, 5.3, 17.55], [5.671, 0.08, 23.037], [2.172, 1.338, 21.457], [0.256, 3.868, 18.283], [9.168, 9.119, 21.631], [2.171, 0.08, 23.035], [7.392, 7.382, 19.539], [2.219, 1.257, 19.25], [3.826, 9.156, 18.022], [3.774, 5.342, 19.273], [7.227, 0.71, 12.624], [3.742, 8.596, 11.902], [2.56, 6.152, 15.81], [2.036, 0.106, 11.286], [2.149, 1.918, 15.545], [3.784, 3.445, 12.314], [5.239, 7.927, 15.753], [0.284, 9.153, 14.553], [7.019, 7.94, 15.949], [3.933, 0.082, 19.503], [0.51, 1.593, 12.85], [10.254, 6.12, 11.829], [10.292, 2.565, 15.198], [4.443, 3.752, 18.508], [4.986, 0.213, 14.58], [4.633, 7.117, 17.285], [7.685, 8.592, 14.347], [0.374, 9.414, 12.823], [5.808, 9.318, 18.381], [1.766, 2.555, 17.662]]}, "notes_on_the_results": {"known_limit": "Where our DFT code holds a lanthanide's 4f shell in the core, it uses pslibrary's PAW files with an added f projector. That projector was set by agreement with VASP, so a repeat in VASP isn't wholly independent. "}, "run_times": ["melt and quench of 2 cells with the learned potential PET-MAD, 64 runs (164 atoms): 2,640 to 5,559 s each on 4 vCPUs (AMD EPYC, Intel Xeon).", "r²SCAN relaxation in our DFT code, 128 runs (164 atoms): 117 to 1,167 s each on 16 vCPUs (AMD EPYC, Intel Xeon).", "HSE06 single point in our DFT code, 4 runs (164 atoms): 481 to 775 s each on 16 vCPUs (AMD EPYC, Intel Xeon)."]}